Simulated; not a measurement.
{"formula": "Rb2Ag2PaSe4", "space_group": "C2/m", "property": "orbital make-up of the electronic states", "method": {"name": "r²SCAN+rVV10, with Löwdin's projections of the states", "program": "our DFT code", "known_error": "In our tests on 61 crystals, our DFT code and VASP agreed within 0.05 eV on a centre and 1 point on a share nine times in ten, but another choice of orbitals often changes a share by 10 to 60% of itself, and typically moves a centre by 0.1 eV, or by 0.3 for an early metal's d and 0.7 for a metal's p."}, "notes": ["Our DFT code projects the states on free atoms' orbitals, made orthogonal by Löwdin's method, and our own script averages over energy, so counts and shares are approximate.", "A shell's centre is the mean energy of the middle 80% of its filled states, over all its element's atoms, and its marks are the means around their 10% and 90% points. Its count includes its share of the bonds, so a formally empty shell has one too.", "Energies are from the valence-band top, and states are counted down to −12 eV, or −17 for Rb 4p, Pa 6d and Se 4p. A shell may have gaps between its marks, so its centre is a mean and needn't be a level. Weight in a distant band can pull a mark far out, and the centre too.", "In reality the 5f states of Pa are much changed by spin–orbit coupling and by correlation, which are left out, so their figures are only a rough guide.", "The shares of the highest filled and the lowest empty state are means over any states that are degenerate with them. Those within 0.3 eV can differ, since a flatter band nearby can outweigh that state.", "The rest of the states lies in shells that aren't named, such as most elements' outer s, or in no orbital, as between the atoms. Most metals' empty p shells aren't projected on, so their neighbours' counts and shares take in part of that weight.", "The d shell of Pa is wide enough to take in part of the neighbours' states, so its weight in the filled states can be too high.", "These states are calculated without spin–orbit coupling, which would split Rb 4p and Se 4p.", "The remaining notes are on the crystal's structure and ground state.", "Few compounds of Pa have been made, so a missing competing phase is likelier than usual.", "A partly filled 5f shell has several states in r²SCAN, and a calculation can end in one that is up to 0.1 eV per atom above the lowest, with another gap and another ranking of the magnetic orders.", "r²SCAN puts the filled 5f levels of protactinium too high and the empty ones too low, so the real gap may be much wider than r²SCAN's.", "With spin–orbit coupling a gap in r²SCAN+rVV10 is usually too narrow, so it needn't be nearer the real one than the gap without.", "r²SCAN+rVV10 can choose the wrong magnetic order, or give one to a crystal that really has none."], "caution": "The crystal's structure or ground state is in some doubt; see the notes after the results.", "values": {"filled_shells": {"Rb 4p": {"electrons_per_atom": 6.0, "centre_eV": -11.93, "lower_mark_eV": -12.2, "upper_mark_eV": -11.8}, "Ag 4d": {"electrons_per_atom": 9.8, "centre_eV": -4.58, "lower_mark_eV": -5.4, "upper_mark_eV": -2.6}, "Pa 6d": {"electrons_per_atom": 2.4, "centre_eV": null, "lower_mark_eV": null, "upper_mark_eV": -2.4}, "Pa 5f": {"electrons_per_atom": 1.9, "centre_eV": -0.93, "lower_mark_eV": -3.0, "upper_mark_eV": 0.0}, "Se 4p": {"electrons_per_atom": 4.8, "centre_eV": -3.13, "lower_mark_eV": -5.1, "upper_mark_eV": -1.6}}, "shares_within_0.3_eV_of_the_valence_band_top_percent": {"Pa 5f": 98, "Se 4p": 1, "Ag 4d": 1}, "shares_within_0.3_eV_of_the_conduction_band_bottom_percent": {"Pa 5f": 75, "Pa 6d": 13, "Se 4p": 5, "the rest": 6}, "shares_of_the_highest_filled_state_percent": {"Pa 5f": 98, "Se 4p": 1, "Ag 4d": 1}, "shares_of_the_lowest_empty_state_percent": {"Pa 5f": 74, "Pa 6d": 17, "Se 4p": 3, "Ag 4d": 1, "the rest": 5}}, "structure": {"cell": {"a": 15.514, "b": 4.277, "c": 8.108, "beta": 109.8}, "sites": [["Rb", "4i", 0.1353, 0, 0.5709], ["Ag", "4i", 0.3167, 0, 0.0145], ["Pa", "2a", 0, 0, 0], ["Se", "4i", 0.1934, 0, 0.1942], ["Se", "4i", 0.488, 0, 0.2355]], "relaxed_in": "r²SCAN+rVV10", "starting_structure": "a calculated one from the Alexandria database"}, "ground_state": {"method": "r²SCAN+rVV10", "program": "our DFT code", "energy_above_hull_meV_per_atom": 0, "magnetic_order": "antiferromagnetic"}, "notes_on_the_results": {"notes": ["Part of Pa 6d lies far down, among the s bands, which pull its lower mark down to −13.4 eV, and can pull its centre too, which comes out at −4.82 eV, so neither is given as a value.", "The highest energy at which Rb 4p holds most of the states is −11.72 eV, and the next band begins 6.00 eV above that.", "The remaining notes are on the crystal's structure and ground state.", "The ground state's moments on protactinium are the spins alone, without the orbital moments that spin–orbit coupling brings. The real moments on protactinium, and their order, may be quite different, or they may vanish.", "The ground state's band edges weren't searched for again with spin–orbit coupling, so its gap with that may be too wide."]}, "run_times": {"this_property": ["Our DFT code, r²SCAN+rVV10 single point with density of states (18 atoms, 4×4×4 k-mesh, 448-point k-mesh for the density of states, spin-polarised): 25 min on 16 vCPUs (Intel Xeon)."]}}